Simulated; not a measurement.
{"formula": "MgFeF5", "space_group": "P2_1/c", "property": "effective masses", "method": {"name": "r²SCAN+U without spin–orbit coupling or phonons, as the bare bands' conductivity masses, averaged over each edge's carriers at 300 K", "program": "The DFT code and BoltzTraP2 26.3.1"}, "notes": ["A carrier's mass is the harmonic mean over directions.", "The distance to the next band is the least at one k-point, among the states within 0.1 eV of the edge.", "The moments are held in their order, which a real crystal may have lost at 300 K. Another order, even of nearly the same energy, can halve or double a heavy mass.", "Values are capped at 50 mₑ. A heavier mass is only rough, and the interpolation's noise can make it far too light.", "These masses can depend strongly on the U, and with the same U two codes differed by a quarter in one of our tests. Real carriers in such a crystal may hop as small polarons, which are left out.", "Coordinates of k are in the reciprocal axes of the conventional cell.", "The remaining notes are on the crystal's structure and ground state.", "In our tests on five chlorides and bromides, the gap in r²SCAN with a U was up to 1.5 eV too narrow. We have tested no fluoride, whose gap may be several eV too narrow.", "r²SCAN+U can choose the wrong magnetic order, or give one to a crystal that really has none."], "caution": "Some of these results are doubtful; see the notes after them.", "structure": {"cell": {"a": 5.053, "b": 9.605, "c": 7.423, "beta": 109.14}, "sites": [["Mg", "4e", 0.0217, 0.0136, 0.2222], ["Fe", "4e", 0.3953, 0.2388, 0.6238], ["F", "4e", 0.0915, 0.1138, 0.6109], ["F", "4e", 0.1425, 0.1075, 1.0093], ["F", "4e", 0.291, 0.6415, 0.3376], ["F", "4e", 0.3298, 0.1797, 0.3563], ["F", "4e", 0.3649, 0.5911, 0.7709]], "relaxed_in": "r²SCAN+U (U = 2.5 eV on Fe)", "starting_structure": "a calculated one from the Materials Project"}, "values": {"electron_mass_mₑ": "over 50", "electron_masses_by_direction_mₑ": {"at 12° from the normal to the ab plane": "over 50", "across that direction": "over 50"}, "electron_density_of_states_mass_mₑ": 49, "effective_density_of_conduction_states_at_300_K_per_cm3": 8.6e+21, "conduction_bottom_at": "zone-boundary point k = (0.5, 0, −0.5)", "distance_to_the_next_conduction_band_of_its_spin_eV": 0.0, "hole_mass_mₑ": 19, "hole_masses_by_direction_mₑ": {"along a": 11, "along b": 15, "normal to the ab plane": "over 50"}, "hole_density_of_states_mass_mₑ": 20, "effective_density_of_valence_states_at_300_K_per_cm3": 2.2e+21, "valence_top_at": "Γ", "distance_to_the_next_valence_band_of_its_spin_eV": 0.0}, "ground_state": {"method": "r²SCAN+U", "program": "dft", "energy_above_hull_meV_per_atom": 59, "magnetic_order": "antiferromagnetic"}, "notes_on_the_results": {"notes": ["Electrons, whose edge lies at the zone-boundary point k = (0.5, 0, −0.5): 710 mₑ at 12° from the normal to the ab plane and 370 across that direction, with a harmonic mean of 440. Their density-of-states mass, with all bands and valleys, is 49.1 mₑ. At the edge's own wavevector, the next band of its spin lies 0.01 eV higher. Among the states within 0.1 eV of the edge, that vertical distance falls to zero.", "Holes, whose edge lies at Γ: 11.2 mₑ along a, 15.1 along b and 750 normal to the ab plane, with a harmonic mean of 19.1. Their density-of-states mass, with all bands and valleys, is 19.8 mₑ. At the edge's own wavevector, the next band of its spin lies 0.04 eV lower. Among the states within 0.1 eV of the edge, that vertical distance falls to zero.", "HSE06 puts the conduction bottom at zone-boundary point k = (0.5, 0, 0), so the electrons' masses may differ from these."], "on_the_method": {"known_error": "We have no test on magnets or on bands as narrow as its electrons' and holes', whose masses depend strongly on the functional and the U, and whose real carriers often hop as small polarons."}}, "run_times": {"this_property": ["r²SCAN+U single point with band energies, 6 runs (28 atoms, 108 k-points, spin-polarised): from 56 s (bands at 52 k-points) to 6.9 min (bands at 320 k-points) on 16 vCPUs (Intel Xeon), summing to 18 min.", "BoltzTraP2, band interpolation and Boltzmann transport (28 atoms, 16 bands, 301 irreducible k-points): 7 s on 4 vCPUs (AMD EPYC).", "Together these used 4.8 vCPU-hours."]}}